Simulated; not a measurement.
{"formula": "SnTeSe3", "space_group": "P6_3mc", "property": "Mössbauer parameters", "of": {"nucleus": "119Sn"}, "method": {"name": "r²SCAN+rVV10", "program": "dft", "known_error": "These runs use's own PAW data, which differ from the ground state's."}, "notes": ["The parameters are for atoms at rest. Velocities are for the γ ray of 23.87 keV. The splitting has the sign of eQVzz, for the excited level's tabulated quadrupole moment Q of −132 mb (Stone, IAEA, INDC(NDS)-0833, 2021).", "The isomer shift is against CaSnO₃ or SnO₂, from the density at the nucleus by a straight line that is fitted to the measured shifts of 27 sites. How well it ranks similar crystals hasn't been tested.", "Spin–orbit coupling is left out, which can move the gradients at and beside Sn and Te. In our tests it moved some heavy elements' by next to nothing, and Bi's in Bi₂Se₃ by over half."], "caution": "The crystal's structure or ground state is in some doubt; see the notes after the results.", "structure": {"cell": {"a": 4.018, "c": 19.672}, "sites": [["Sn", "2b", "1/3", "2/3", 0], ["Te", "2a", 0, 0, 0.2012], ["Se", "2a", 0, 0, 0.4247], ["Se", "2b", "1/3", "2/3", 0.2832], ["Se", "2b", "1/3", "2/3", 0.6154]], "relaxed_in": "r²SCAN+rVV10", "starting_structure": "a calculated one from the Alexandria database"}, "values": {"sites": {"Sn": {"isomer_shift_mm_per_s": 3.12, "quadrupole_splitting_mm_per_s": 0.56, "Vzz_1e21_V_per_m2": -6.71, "asymmetry": 0, "Vzz_axis": "along c"}}}, "ground_state": {"method": "r²SCAN+rVV10", "program": "dft", "energy_above_hull_meV_per_atom": 102, "magnetic_order": "none"}, "notes_on_the_results": {"notes": ["By Löwdin's projections in the DFT code, Sn's valence shell holds 1.76 s and 1.92 p electrons, of which the p orbital along the axis of Vzz holds 0.71 electrons, and the two across it 0.60 each on average. These counts move charge from anions to cations, so they compare only between sites with like neighbours, and to about 0.03 electron. In our tests an imbalance of under 0.2 electron followed the gradient poorly. In a few test crystals an s electron was worth about +3.6 mm/s of shift, and a p electron −0.4.", "The remaining notes are on the crystal's structure and ground state.", "The ground state's bands, in r²SCAN+rVV10, touch or overlap only slightly, and that functional can close a real gap."]}, "run_times": {"this_property": ["r²SCAN+rVV10 single point with electric field gradients (10 atoms, 2,000 k-points): 88 s on 4 vCPUs (Intel Xeon).", "r²SCAN+rVV10 single point with electric field gradients on a coarser k-mesh as a check (10 atoms, 1,024 k-points): 1.8 min on 4 vCPUs (Intel Xeon).", "r²SCAN+rVV10 single point (10 atoms, 162 k-points): 35 s on 4 vCPUs (AMD EPYC).", "Together these used 15 vCPU-minutes."]}}